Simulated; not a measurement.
{"formula": "Na3AgO2", "space_group": "Ibam", "property": "band gap", "method": {"name": "HSE06, without phonons or spin–orbit coupling, but for the values that name the coupling", "program": "dft", "known_error": "In our tests on 80 compounds of Cu or Ag, HSE06 missed the measured gap by 0.35 eV on average, and was usually too narrow."}, "notes": ["Coordinates of k are in the reciprocal axes of the conventional cell."], "caution": "The crystal's structure or ground state is in some doubt; see the notes after the results.", "values": {"band_gap_eV": 2.28, "gap_type": "indirect", "valence_top_at": "zone-boundary point k = (0, 1, 0)", "conduction_bottom_at": "Γ", "least_direct_gap_eV": 2.48, "least_direct_gap_at": "Γ", "band_gap_with_spin_orbit_eV": 2.27}, "structure": {"cell": {"a": 5.432, "b": 10.843, "c": 5.882}, "sites": [["Na", "4a", 0, 0, 0.25], ["Na", "8g", 0, 0.2604, 0.25], ["Ag", "4d", 0.5, 0, 0], ["O", "8j", 0.2258, 0.1353, 0]], "relaxed_in": "r²SCAN", "starting_structure": "a measured one from the Crystallography Open Database"}, "ground_state": {"method": "r²SCAN", "program": "dft", "energy_above_hull_meV_per_atom": 0, "band_gap_eV": 1.53, "magnetic_order": "none"}, "notes_on_the_results": {"notes": ["The gap with spin–orbit coupling is HSE06's, less the 0.01 eV that the coupling takes from the gap in r²SCAN on this structure.", "The remaining notes are on the crystal's structure and ground state.", "Learned potentials relaxed some other structures of this formula and put them higher, and DFT didn't calculate them, so one may still be lower."]}, "run_times": {"this_property": ["HSE06 single point with band energies (12 atoms, 75 k-points, bands at 2 k-points): 22 s on 16 vCPUs (AMD EPYC).", "r²SCAN+SOC single point with band energies (12 atoms, 72 k-points, with a search for the band edges over many further k-points): 8 s on 16 vCPUs (AMD EPYC).", "Together these used 8.0 vCPU-minutes.", "Of these, the runs added for a study of the band edges with spin–orbit coupling (methods run: r²SCAN+SOC) used 2.1 vCPU-minutes.", "A calculation may also rest on runs that weren't added for it."]}}